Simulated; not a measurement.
{"formula": "In2SnAs3", "space_group": "Imm2", "property": "relaxed structure and formation energy", "method": {"name": "r²SCAN+rVV10", "program": "dft"}, "notes": ["A learned potential took the relaxation's first steps, and DFT finished it. No distortion of lower symmetry was looked for, except any that an order of spins or orbitals brings, so the crystal may be unstable against one.", "The values with spin–orbit coupling rest on a further run, with no atom moved. All the others leave it out.", "The hull is built from a list of measured and predicted phases of these elements, in the same method. Most of those were relaxed by a learned potential and then loosely by DFT, which in a few left the potential's cell as it was.", "The states at the Fermi level are averaged over about 0.1 eV.", "A label such as As1 counts that element's sites, in the structure's order.", "Our list of phases has no other structure of this formula, so none was compared."], "structure": {"cell": {"a": 4.795, "b": 12.655, "c": 5.628}, "sites": [["In", "4d", 0, 0.3348, 0], ["Sn", "2a", 0, 0, 0.0156], ["As", "2b", 0, 0.5, 0.7109], ["As", "4d", 0, 0.1647, 0.7245]], "relaxed_in": "r²SCAN+rVV10", "before_relaxation": {"source": "a calculated one from the Alexandria database", "space_group": "Imm2", "cell": {"a": 4.723, "b": 12.96, "c": 5.99}, "sites": [["In", "4d", 0, 0.3341, 0], ["Sn", "2a", 0, 0, 0.0091], ["As", "2b", 0, 0.5, 0.7269], ["As", "4d", 0, 0.1657, 0.7343]]}}, "values": {"formation_energy_eV_per_atom": -0.176, "energy_above_hull_meV_per_atom": 96, "cohesive_energy_eV_per_atom": 3.17, "band_gap_eV": 0.0, "states_at_fermi_level_per_eV_per_atom": 0.2, "unenhanced_sommerfeld_coefficient_mJ_per_K2_per_mol_of_atoms": 0.48, "density_g_per_cm3": 5.57, "volume_Å3_per_atom": 28.46, "magnetic_order": "none", "formation_energy_with_spin_orbit_eV_per_atom": -0.176, "band_gap_with_spin_orbit_eV": 0.0, "states_at_fermi_level_with_spin_orbit_per_eV_per_atom": 0.21, "dimensions_of_bonding": 3, "is_polar": true, "nearest_neighbours_Å": {"Sn–As": 2.64, "In–As": 2.65}, "neighbours": {"In": "4 As (2 at 2.65 and 2 at 2.71 Å) [InAs₄ tetrahedron, angles 106 to 124°]", "Sn": "4 As (2 at 2.64 and 2 at 2.65 Å) [SnAs₄ tetrahedron, angles 104 to 131°]", "As1": "2 Sn at 2.64 Å and 2 In at 2.65 Å", "As2": "1 Sn at 2.65 Å and 3 In (1 at 2.65 and 2 at 2.71 Å)"}, "lowest_mixture_of_other_formulas": [{"formula": "InAs", "space_group": "F-43m", "share_of_atoms": 0.667, "formation_energy_eV_per_atom": -0.36, "structure_is_from": "the Materials Project"}, {"formula": "SnAs", "space_group": "I4mm", "share_of_atoms": 0.333, "formation_energy_eV_per_atom": -0.094, "structure_is_by_analogy": true}], "energy_above_that_mixture_meV_per_atom": 96}, "notes_on_the_results": {"notes": ["Through its 4 As, In shares corners with 7 In (In–As–In 104 to 124°) and 5 Sn. Through its 4 As, Sn shares corners with 10 In and 2 Sn (Sn–As–Sn 131°).", "The formation energy is relative to fcc In, grey Sn and grey As.", "No moments survive from a start with parallel spins."], "on_the_method": {"known_error": "On compounds with a large volume per atom in our tests, it missed measured formation enthalpies by 0.06 eV per atom and volumes by 1.7% on average. Its competing phases and elements may have used any of our builds. Put on one zero, their energies agreed within 0.13 meV per atom in nine of ten, but about one magnetic run in fifty ended in another state."}}, "run_times": {"relaxation_and_ground_state": ["The learned potential PET-MAD, first guess at the structure, which DFT may not use (6 atoms): 12 s on 4 vCPUs (AMD EPYC).", "r²SCAN+rVV10 single point, 4 runs (6 atoms): from 13 s (200 k-points, light settings) to 30 s (576 k-points) on 4 vCPUs (AMD EPYC), summing to 73 s.", "r²SCAN+rVV10 relaxation, 2 runs (6 atoms, 240 k-points): 7 s (2 steps) and 17 s (10 steps) on 16 vCPUs (AMD EPYC).", "r²SCAN+rVV10 single point with band energies (6 atoms, 256 k-points, bands at 207 k-points): 11 s on 16 vCPUs (AMD EPYC).", "r²SCAN+rVV10 single point with density of states (6 atoms, 135 k-points, 1,080-point k-mesh for the density of states): 10 s on 16 vCPUs (AMD EPYC).", "r²SCAN+rVV10+SOC single point with density of states (6 atoms, 135 k-points, 1,080-point k-mesh for the density of states): 28 s on 16 vCPUs (AMD EPYC).", "Together these used 25 vCPU-minutes."]}}